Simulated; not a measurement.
{"formula": "Sc2NiPtBi2", "space_group": "Pm", "property": "relaxed structure and formation energy", "method": {"name": "r²SCAN", "program": "dft", "known_error": "On compounds other than oxides and halides in our tests, it missed measured formation enthalpies by 0.06 eV per atom and volumes by 1.6% on average. Its competing phases and elements may have used any of our builds. Put on one zero, their energies agreed within 0.13 meV per atom in nine of ten, but about one magnetic run in fifty ended in another state."}, "notes": ["A learned potential took the relaxation's first steps, and DFT finished it. No distortion of lower symmetry was looked for, except any that an order of spins or orbitals brings, so the crystal may be unstable against one.", "The hull is built from a list of measured and predicted phases of these elements, in the same method. Most of those were relaxed by a learned potential and then loosely by DFT, which in a few left the potential's cell as it was.", "In our tests the cohesive energies of 22 transition metals missed by 0.4 eV per atom on average, and a compound carries its elements' errors in proportion.", "Without spin–orbit coupling, which lowers free atoms of Tl, Pb, Bi and Po, the cohesive energy is too high.", "A label such as Sc1 counts that element's sites, in the structure's order.", "Our list of phases has no other structure of this formula, so none was compared.", "Without spin–orbit coupling, the gap in r²SCAN of a compound of Pb, Bi or Po can be far wider than the real one, as it is in PbTe and Bi₂Te₃.", "With spin–orbit coupling a gap in r²SCAN is usually too narrow, so it needn't be nearer the real one than the gap without."], "caution": "Some of these results are doubtful; see the notes after them.", "values": {"formation_energy_eV_per_atom": -0.868, "energy_above_hull_meV_per_atom": 12, "cohesive_energy_eV_per_atom": 4.69, "band_gap_eV": 0.14, "gap_is_direct": false, "least_direct_gap_eV": 0.28, "density_g_per_cm3": 9.84, "volume_Å3_per_atom": 21.41, "magnetic_order": "none", "formation_energy_with_spin_orbit_eV_per_atom": -0.815, "band_gap_with_spin_orbit_eV": 0.0, "states_at_fermi_level_with_spin_orbit_per_eV_per_atom": null, "dimensions_of_bonding": 3, "is_polar": true, "nearest_neighbours_Å": {"Ni–Bi": 2.67, "Sc–Ni": 2.7, "Sc–Pt": 2.74, "Pt–Bi": 2.77}, "neighbours": {"Sc1": "4 Ni (1 at 2.72, 2 at 2.73 and 1 at 2.76 Å) and 6 Bi (1 at 3.09, 1 at 3.10 and 4 at 3.12 Å)", "Sc2, Sc7 and Sc8": "2 Ni at 2.73 to 2.77 Å, 2 Pt at 2.75 to 2.82 Å and 6 Bi at 3.08 to 3.31 Å", "Sc3, Sc4 and Sc5": "1 Ni at 2.70 to 2.75 Å, 3 Pt at 2.75 to 2.83 Å and 6 Bi at 3.14 to 3.31 Å", "Sc6": "3 Ni (1 at 2.73 and 2 at 2.75 Å), 1 Pt at 2.74 Å and 6 Bi at 3.10 to 3.23 Å", "Ni1, Ni2 and Ni3": "4 Bi at 2.67 to 2.73 Å and 4 Sc at 2.70 to 2.77 Å", "Ni4": "4 Bi (1 at 2.69, 1 at 2.72 and 2 at 2.73 Å) and 4 Sc (1 at 2.71 and 3 at 2.73 Å)", "Pt1 and Pt4": "4 Sc at 2.75 to 2.83 Å and 4 Bi at 2.77 to 2.83 Å", "Pt2 and Pt3": "4 Sc at 2.74 to 2.76 Å and 4 Bi at 2.80 to 2.83 Å", "Bi1": "1 Ni at 2.69 Å, 3 Pt at 2.80 Å and 6 Sc (2 at 3.13, 1 at 3.14 and 3 at 3.28 Å)", "Bi2 and Bi8": "3 Ni at 2.72 to 2.73 Å, 1 Pt at 2.82 to 2.83 Å and 6 Sc at 3.10 to 3.21 Å", "Bi3, Bi4 and Bi6": "2 Ni at 2.67 to 2.69 Å, 2 Pt at 2.81 to 2.82 Å and 6 Sc at 3.08 to 3.31 Å", "Bi5": "3 Ni (1 at 2.69 and 2 at 2.71 Å), 1 Pt at 2.83 Å and 6 Sc at 3.11 to 3.23 Å", "Bi7": "4 Pt (3 at 2.77 and 1 at 2.80 Å) and 6 Sc (3 at 3.20, 2 at 3.22 and 1 at 3.23 Å)"}, "lowest_mixture_of_other_formulas": [{"formula": "ScNiBi", "space_group": "F-43m", "share_of_atoms": 0.5, "formation_energy_eV_per_atom": -0.703, "structure_is_from": "the Materials Project"}, {"formula": "ScPtBi", "space_group": "F-43m", "share_of_atoms": 0.5, "formation_energy_eV_per_atom": -1.058, "structure_is_by_analogy": true}], "energy_above_that_mixture_meV_per_atom": 12}, "structure": {"cell": {"a": 7.795, "b": 4.49, "c": 14.906, "beta": 99.88}, "sites": [["Sc", "1a", 0, 0, 0], ["Sc", "1a", 0.2473, 0, 0.7526], ["Sc", "1a", 0.4954, 0, 0.5019], ["Sc", "1a", 0.7461, 0, 0.2442], ["Sc", "1b", 0.2431, 0.5, 0.2443], ["Sc", "1b", 0.4963, 0.5, 1.0003], ["Sc", "1b", 0.7489, 0.5, 0.7519], ["Sc", "1b", 0.9966, 0.5, 0.5012], ["Ni", "1a", 0.1835, 0, 0.5643], ["Ni", "1a", 0.685, 0, 0.0607], ["Ni", "1a", 0.9371, 0, 0.8148], ["Ni", "1b", 0.1838, 0.5, 0.0601], ["Pt", "1a", 0.4311, 0, 0.3089], ["Pt", "1b", 0.4346, 0.5, 0.8139], ["Pt", "1b", 0.6844, 0.5, 0.5647], ["Pt", "1b", 0.934, 0.5, 0.3093], ["Bi", "1a", 0.1231, 0, 0.3813], ["Bi", "1a", 0.3696, 0, 0.1166], ["Bi", "1a", 0.6359, 0, 0.8792], ["Bi", "1a", 0.8852, 0, 0.6314], ["Bi", "1b", 0.1124, 0.5, 0.8772], ["Bi", "1b", 0.3587, 0.5, 0.6224], ["Bi", "1b", 0.6209, 0.5, 0.3742], ["Bi", "1b", 0.8697, 0.5, 0.1167]], "relaxed_in": "r²SCAN", "before_relaxation": {"source": "a calculated one from the Open Quantum Materials Database", "space_group": "Pm", "cell": {"a": 7.853, "b": 4.524, "c": 15.015, "beta": 99.87}, "sites": [["Sc", "1a", 0, 0, 0], ["Sc", "1a", 0.2481, 0, 0.7527], ["Sc", "1a", 0.4969, 0, 0.5018], ["Sc", "1a", 0.7468, 0, 0.2442], ["Sc", "1b", 0.2436, 0.5, 0.2443], ["Sc", "1b", 0.4958, 0.5, 0.9999], ["Sc", "1b", 0.7482, 0.5, 0.7515], ["Sc", "1b", 0.9968, 0.5, 0.5007], ["Ni", "1a", 0.1843, 0, 0.564], ["Ni", "1a", 0.6848, 0, 0.0607], ["Ni", "1a", 0.9369, 0, 0.8144], ["Ni", "1b", 0.1837, 0.5, 0.06], ["Pt", "1a", 0.4319, 0, 0.3086], ["Pt", "1b", 0.4346, 0.5, 0.8137], ["Pt", "1b", 0.6851, 0.5, 0.5645], ["Pt", "1b", 0.9347, 0.5, 0.309], ["Bi", "1a", 0.124, 0, 0.381], ["Bi", "1a", 0.3697, 0, 0.1165], ["Bi", "1a", 0.6359, 0, 0.879], ["Bi", "1a", 0.8859, 0, 0.6312], ["Bi", "1b", 0.1119, 0.5, 0.8769], ["Bi", "1b", 0.3591, 0.5, 0.6221], ["Bi", "1b", 0.6215, 0.5, 0.3739], ["Bi", "1b", 0.8695, 0.5, 0.1166]]}}, "notes_on_the_results": {"notes": ["The values with spin–orbit coupling rest on a further run, with no atom moved. All the others leave it out. In our tests on four compounds of Pb, formation energies lay 0.12 eV per atom below measured enthalpies on average without the coupling, and 0.03 below with it. Its states at the Fermi level have no value with spin–orbit coupling, since the mesh of k-points doesn't resolve so few.", "With a gap as narrow as this crystal's, r²SCAN can put the wrong valley lowest, as it does in Ge.", "The formation energy is relative to hcp Sc (ferromagnetic in r²SCAN, unlike the real metal; the moments lower that metal by about 40 meV per Sc atom), ferromagnetic fcc Ni, fcc Pt and rhombohedral Bi.", "No moments survive from a start with parallel spins.", "The band gap is indirect, from Γ to the zone-boundary point k = (0.5, 0.5, −0.5). The least direct gap lies at Γ. Here k is in the reciprocal axes of the conventional cell.", "With spin–orbit coupling any gap is at most 0.02 eV."]}, "run_times": {"relaxation_and_ground_state": ["The learned potential PET-OMat, first guess at the structure, which DFT may not use (24 atoms): 8 s on 4 vCPUs (Intel Xeon).", "r²SCAN single point, 3 runs (24 atoms): from 50 s (30 k-points, light settings) to 87 s (18 k-points, spin-polarised) on 4 vCPUs (Intel Xeon), summing to 3.5 min.", "r²SCAN single point, 3 runs (24 atoms): from 15 s (84 k-points) to 37 s (96 k-points) on 16 vCPUs, summing to 84 s.", "r²SCAN relaxation (24 atoms, 40 k-points, 4 steps): 44 s on 16 vCPUs (Intel Xeon).", "r²SCAN single point with band energies, 3 runs (24 atoms, 60 k-points): from 35 s (bands at 5 k-points) to 1.8 min (bands at 92 k-points) on 16 vCPUs, summing to 3.4 min.", "r²SCAN+SOC single point with band energies (24 atoms, 30 k-points, bands at 12 k-points): 1.7 min on 16 vCPUs (Intel Xeon).", "r²SCAN+SOC single point with density of states (24 atoms, 40 k-points, 320-point k-mesh for the density of states): 31 min on 16 vCPUs (Intel Xeon).", "Together these used 11 vCPU-hours."]}}